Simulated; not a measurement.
{"formula": "Li2FeF4", "space_group": "P2_1/c", "property": "magnetic ground state among collinear orders", "method": {"name": "r²SCAN+U (U = 2.5 eV on Fe)", "program": "dft", "known_error": "On oxides and halides with a U in our tests, it told rightly whether a magnet has a net moment or is an antiferromagnet in 158 of 184, missed measured ordered moments by 0.3 μB on average, and gave an order to 10 of 11 that really have none. Its competing phases and elements may have used any of our builds. Put on one zero, their energies agreed within 0.13 meV per atom in nine of ten, but about one magnetic run in fifty ended in another state."}, "notes": ["The moments are spins alone, and a site's is that within a sphere whose radius is about 0.4 of its atom's shortest bond.", "In our tests on five chlorides and bromides, the gap in r²SCAN with a U was up to 1.5 eV too narrow. We have tested no fluoride, whose gap may be several eV too narrow."], "caution": "Some of these results are doubtful; see the notes after them.", "structure": {"cell": {"a": 5.829, "b": 5.205, "c": 5.296, "beta": 113.56}, "sites": [["Li", "4e", 0.3489, 0.0377, 0.6258], ["Fe", "2a", 0, 0, 0], ["F", "4e", 0.1304, 0.6558, 0.2362], ["F", "4e", 0.3489, 0.139, 0.2744]], "relaxed_in": "r²SCAN+U (U = 2.5 eV on Fe)", "starting_structure": "a calculated one from the Materials Project"}, "values": {"magnetic_order": "antiferromagnetic", "kind_of_order_is_decided_in_this_method": true, "net_moment_μB_per_formula_unit": 0.0, "site_moments_μB": {"Fe": [3.45, -3.45]}, "list_of_orders": [{"order": "spins opposed in all of the Fe–Fe pairs at 3.71 Å, none at 5.21 Å and all at 5.83 Å", "energy_meV_per_magnetic_atom": -10.7}, {"order": "the ground state's order (spins opposed in all of the Fe–Fe pairs at 3.71 Å, none at 5.21 Å and none at 5.83 Å)", "energy_meV_per_magnetic_atom": -10.5}, {"order": "spins opposed in half of the Fe–Fe pairs at 3.71 Å, none at 5.21 Å and all at 5.83 Å", "energy_meV_per_magnetic_atom": -5.3}, {"order": "spins opposed in half of the Fe–Fe pairs at 3.71 Å, all at 5.21 Å and all at 5.83 Å", "energy_meV_per_magnetic_atom": -5.3}, {"order": "parallel spins", "energy_meV_per_magnetic_atom": 0}]}, "ground_state": {"method": "r²SCAN+U", "program": "dft", "energy_above_hull_meV_per_atom": 32}, "notes_on_the_results": {"notes": ["By their coarse meshes of k-points, the list's energies can be several meV off.", "The crystal's relaxation began in space group P2_1 with 14 atoms in the primitive cell, and ended within 0.03 Å of the higher symmetry of space group P2_1/c.", "Spins are opposed in all of the Fe–Fe pairs at 3.71 Å and in none at 5.20 Å. The spins form alternating (010) layers, 2.6 Å apart.", "No state is clearly lower than this one, of those found from 11 collinear starts. The list's distances and energies, per Fe, are from rougher runs with fewer k-points, on the structure relaxed from parallel spins. With the two compared states relaxed and with the full k-points, this state lies 10.7 meV per Fe below parallel spins. The list leaves out further states, from −5.3 up.", "The electrons with a U may settle in several states, and this is the lowest that a search found in this cell."]}}